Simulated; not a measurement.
{"formula": "Co3Ni2Pd", "space_group": "C2/m", "property": "orbital make-up of the electronic states", "method": {"name": "r²SCAN, with Löwdin's projections of the states", "program": "our DFT code", "known_error": "In our tests on 61 crystals, our DFT code and VASP agreed within 0.05 eV on a centre and 1 point on a share nine times in ten, but another choice of orbitals often changes a share by 10 to 60% of itself, and typically moves a centre by 0.1 eV, or by 0.3 for an early metal's d and 0.7 for a metal's p."}, "notes": ["Our DFT code projects the states on free atoms' orbitals, made orthogonal by Löwdin's method, and our own script averages over energy, so counts and shares are approximate.", "A shell's centre is the mean energy of the middle 80% of its filled states, over all its element's atoms, and its marks are the means around their 10% and 90% points. Its count includes its share of the bonds, so a formally empty shell has one too.", "Energies are from the Fermi level, and states are counted down to −12 eV. A shell may have gaps between its marks, so its centre is a mean and needn't be a level. Weight in a distant band can pull a mark far out, and the centre too.", "Densities of states are of both spins, and are converged to about 5%, except beside narrow peaks and in dips. Those at the Fermi level are averaged over about 0.1 eV, so beside a steep edge they take in its tail.", "The rest of the states lies in shells that aren't named, such as most elements' outer s, or in no orbital, as between the atoms. Most metals' empty p shells aren't projected on, so their neighbours' counts and shares take in part of that weight.", "The remaining notes are on the crystal's structure and ground state.", "r²SCAN puts the magnetic metals Cr, Fe and Co too low in energy beside many of their compounds, so one that has been made can seem unstable, most of all where that element is among its competing phases.", "r²SCAN can give a metal moments that are too large, or that the real one lacks, and can choose the wrong order."], "values": {"filled_shells": {"Co 3d": {"electrons_per_atom": 7.7, "centre_eV": -2.84, "lower_mark_eV": -5.0, "upper_mark_eV": -0.8}, "Ni 3d": {"electrons_per_atom": 8.8, "centre_eV": -2.19, "lower_mark_eV": -4.3, "upper_mark_eV": -0.8}, "Pd 4d": {"electrons_per_atom": 9.3, "centre_eV": -3.84, "lower_mark_eV": -5.6, "upper_mark_eV": -1.3}}, "states_at_the_fermi_level_per_eV_per_atom": 0.84, "mean_states_per_eV_per_atom_in_ranges_from_the_fermi_level": {"−1.5 to 0 eV": 1.4, "−0.3 to 0 eV": 0.94, "0 to 0.3 eV": 0.83, "0 to 1.5 eV": 0.94}, "shares_at_the_fermi_level_percent": {"Co 3d": 49, "Ni 3d": 33, "Pd 4d": 6, "the rest": 12}, "states_at_the_fermi_level_per_eV_per_atom_of_its_element": {"Co 3d": 0.82, "Ni 3d": 0.83, "Pd 4d": 0.29}}, "structure": {"cell": {"a": 7.97, "b": 3.627, "c": 10.061, "beta": 108.96}, "sites": [["Co", "4i", 0.1618, 0, 0.044], ["Co", "4i", 0.1644, 0, 0.5378], ["Co", "4i", 0.1796, 0, 0.304], ["Ni", "4i", 0.4913, 0, 0.6176], ["Ni", "4i", 0.4958, 0, 0.878], ["Pd", "4i", 0.1581, 0, 0.7898]], "relaxed_in": "r²SCAN", "starting_structure": "a calculated one from the Alexandria database"}, "ground_state": {"method": "r²SCAN", "program": "our DFT code", "energy_above_hull_meV_per_atom": 63, "magnetic_order": "ferromagnetic"}, "notes_on_the_results": {"notes": ["Within 1.5 eV of the Fermi level the density of states, per eV and atom and averaged over about 0.1 eV, is highest (2.60) at −1.35 eV. Within 1.5 eV of the Fermi level it is lowest (0.34) at the upper end of that range."]}, "run_times": {"this_property": ["Our DFT code, r²SCAN single point with density of states (12 atoms, 11×11×11 k-mesh, 20×20×20 k-mesh for the density of states, spin-polarised): 5.7 min on 16 vCPUs (AMD EPYC)."]}}